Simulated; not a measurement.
{"formula": "CuZnGaF6", "space_group": "P-31c", "property": "plasma frequency and Fermi velocity", "method": {"name": "r²SCAN", "program": "The DFT code and BoltzTraP2 26.3.1", "known_error": "In our tests on 28 metals, its plasma frequencies missed the measured ones by 13% in the median and were mostly too high, most of all in the magnets Fe and FeSn, at 1.7 and 2.6 times the measured."}, "notes": ["BoltzTraP2 interpolated the bands from 315 irreducible k-points. The sums over the Fermi surface are at 300 K, without spin–orbit coupling. The plasma frequency is Drude's, unscreened. All electrons are taken to have one mean free path λ, which isn't calculated. Correlations that make electrons heavier are left out.", "The remaining notes are on the crystal's structure and ground state.", "r²SCAN puts Cu's and Ag's filled d levels too high, so such a compound's gap is typically 1 to 2 eV too narrow, and can close."], "caution": "Some of these results are doubtful; see the notes after them.", "values": {"plasma_frequency_eV": 0.39, "rms_fermi_velocity_1e5_m_per_s": 1.47, "resistivity_times_mean_free_path_1e-16_ohm_m2": 753, "lowest_plasma_frequency_eV": 0.37, "highest_plasma_frequency_eV": 0.39, "resistivity_times_mean_free_path_along_best_axis_1e-16_ohm_m2": 751, "resistivity_times_mean_free_path_along_worst_axis_1e-16_ohm_m2": 754}, "structure": {"cell": {"a": 5.198, "c": 9.182}, "sites": [["Cu", "2b", 0, 0, 0], ["Zn", "2c", "1/3", "2/3", 0.25], ["Ga", "2d", "2/3", "1/3", 0.25], ["F", "12i", 0.0193, 0.3691, 0.6363]], "relaxed_in": "r²SCAN", "starting_structure": "a calculated one from the Alexandria database"}, "ground_state": {"method": "r²SCAN", "program": "dft", "energy_above_hull_meV_per_atom": 118, "magnetic_order": "none"}, "notes_on_the_results": {"notes": ["The plasma frequency is 0.39 eV in the ab plane and 0.37 along c, with a root mean square of 0.39. On their own k-mesh, these sums have 0.032 states per eV and atom at the Fermi level.", "The resistivity times λ is 754 × 10⁻¹⁶ Ω m² in the ab plane and 751 along c, with a harmonic mean of 753.", "In this method it has few carriers, whose number rests on a slight overlap of the bands, so these figures are only rough."]}, "run_times": {"this_property": ["r²SCAN single point with band energies, 5 runs (18 atoms, 320 k-points): from 10 s (bands at 50 k-points) to 30 s (bands at 320 k-points) on 16 vCPUs (AMD EPYC), summing to 93 s.", "BoltzTraP2, band interpolation and Boltzmann transport, 3 runs (18 atoms, 5 bands): from 3 s (50 irreducible k-points) to 4 s (315 irreducible k-points) on 4 vCPUs (AMD EPYC), summing to 10 s.", "Together these used 25 vCPU-minutes."]}}